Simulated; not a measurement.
{"formula": "V2CrRh9", "space_group": "P4/mmm", "property": "magnetic moments under pressure", "method": {"name": "r²SCAN, from cells of slightly less and more volume with the shape and atoms relaxed, at 0 K", "program": "dft", "known_error": "In our tests of r²SCAN on three strongly magnetic metals, the net moment's fall with pressure was within 12% of the measured one in two of them, but three times too small in YFe₂, and in 29 crystals whose d ln m/d ln V was 1 or more, another meta-GGA found no magnetic order in half, and typically differed by a factor of two in the rest."}, "notes": ["The remaining notes are on the crystal's structure and ground state.", "r²SCAN puts the magnetic metals Cr, Fe and Co too low in energy beside many of their compounds, so one that has been made can seem unstable, most of all where that element is among its competing phases.", "r²SCAN can give a metal moments that are too large, or that the real one lacks, and can choose the wrong order."], "caution": "The crystal's structure or ground state is in some doubt; see the notes after the results.", "structure": {"cell": {"a": 3.779, "c": 11.328}, "sites": [["V", "2g", 0, 0, 0.3318], ["Cr", "1a", 0, 0, 0], ["Rh", "1c", 0.5, 0.5, 0], ["Rh", "2e", 0, 0.5, 0.5], ["Rh", "2h", 0.5, 0.5, 0.3344], ["Rh", "4i", 0, 0.5, 0.1692]], "relaxed_in": "r²SCAN", "starting_structure": "a calculated one from the Alexandria database"}, "values": {"log_moment_slope_with_log_volume": 2.75, "hydrostatic_bulk_modulus_GPa": 259}, "ground_state": {"method": "r²SCAN", "program": "dft", "energy_above_hull_meV_per_atom": 14, "magnetic_order": "ferromagnetic", "kind_of_order_is_decided_in_this_method": false}, "notes_on_the_results": {"notes": ["With 2% less and more volume (steps of 0.02 in ln V), and the shape and atoms relaxed, in the same magnetic order, the pressure changes by +5.45 and −4.91 GPa, which is a bulk modulus of 259 GPa. Each 1% of volume changes a by 0.34% and c by 0.32%.", "The integral of the spin density's size, which is 0.37 μB per atom, changes by −5.21% when squeezed and by +5.77% when stretched, so d ln m/d ln V is 2.75. The net moment changes by −0.070 and +0.077 μB per formula unit.", "The remaining notes are on the crystal's structure and ground state.", "The magnetic order is undecided, since the lowest states are too close to rank with confidence."]}, "run_times": {"this_property": ["r²SCAN relaxation in a fixed cell, 5 runs (12 atoms, 486 k-points, spin-polarised): from 22 s (1 step) to 44 s (4 steps) on 16 vCPUs (Intel Xeon), summing to 3.0 min."]}}